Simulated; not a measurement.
{"conductor": "W (bcc)", "boundary": "Σ5 (210)[001] symmetric tilt boundary", "disorientation_deg": 36.9, "guest": "Mo", "series": ["The resistance that guests add to the Σ5 (210)[001] symmetric tilt boundary of W (bcc)", "The resistance that Mo adds to conductors' grain boundaries"], "method": "Landauer transmission at zero bias between two semi-infinite perfect crystals, from plane-wave PAW DFT in our DFT code, in r²SCAN, PBEsol, LAK (the meta-GGA of Lebeda, Aschebrock and Kümmel) and PBEsol+SOC (with spin–orbit coupling), all on one structure. The junction's potential comes from a slab of 277 atoms, with about 15 Å or more of each crystal, k-points that span 38 Å or more, a Gaussian smearing of 0.1 eV and no search for lower electronic states. Each crystal's potential comes from a bulk run of its own. The plane waves fade out smoothly around 450 eV in r²SCAN, 330 eV in PBEsol, 570 eV in LAK and 330 eV in PBEsol+SOC. The conductance per area, G, is averaged over the electrons' energies at 300 K, with the atoms at rest, and is summed over 440 inequivalent k-points in r²SCAN, which the program refined. With G₁ and G₂ the perfect crystals' ballistic conductances, the specific resistance is 1/G − (1/G₁ + 1/G₂)/2, a formula that takes the arriving electrons' directions to be randomised. 1 fΩ m² is 10⁻¹⁵ Ω m². Those sizes and methods are of the cell with 1.11 guests per nm². The clean boundary has the same cutoffs, in its own repeat.", "structure_found_by": "The clean boundary is flat, ordered and at 0 K. 7,752 trials on interatomic potentials, ranked by the learned potential PET-MAD, proposed its forms. r²SCAN relaxed the best in a periodic bicrystal, whose boundaries are about 13 Å apart, and this is the lowest that ended soundly, or the simplest that ties with it. It was then set between two perfect crystals at r²SCAN's lattice, which were held at the offset of that bicrystal's grains, and r²SCAN relaxed the 20 Å between them again, in a slab with about 7 Å or more of each. At 1.11 guests per nm², a learned potential proposed the guest's sites, r²SCAN relaxed 9 of them, and the lowest sound one was taken. Every cell was relaxed as a bicrystal with guests at one of its two boundaries, whose grains could part and slide, and then between perfect crystals as the clean one was. The guests are an ordered array, and not a random one. The dilute guest had no moment over 0.1 μB, so no cell has spin.", "tests": "On 15 ordered grain boundaries in 11 conductors, 25 Å of each crystal in the slab changed the resistance by at most 0.5%. Relaxing a region about 10 Å thicker around each of those boundaries changed its resistance by at most 2%. As a second code, SIESTA with TBtrans repeated 200 of our smaller ordered boundaries in PBEsol, on the same structures and by the same formula. Of those, 95 had a guest, and 183 were drawn at random. It gave no result on 2 more. Our DFT code's whole resistance differed from SIESTA's by a median 1.3%, and by at most 20%. In seven null tests, in which the guest was the host's own atom in a shaken supercell, the resistance came within 1.5% of the clean boundary's, and our margin for a real change is twice that. Without the refined run, what the guests add in the main method moved by a median 0.2% of the clean boundary's resistance, and by at most 3%, in 51 cells of 19 cases. A null test at copper's coherent twin was then 3.6% off, so without that run the margin is 7% at a boundary that reflects under a tenth.", "lab_check": "We found no usable measurement of what a known amount of an impurity adds to a boundary's resistance. On elemental metals' clean boundaries this method missed its lab check, as in earlier studies, since real polycrystals resisted up to several times as much.", "the_dilute_site": {"about": "In r²SCAN, PBEsol and RPBE, on r²SCAN's structures, scaled to each method's lattice, at a fixed length and at 0 K. A negative energy favours the boundary over the guest's lowest site in the bulk. In 20 tests, twice the area moved such an energy by about 0.04 eV on average (3 to 6% of the mean size), and by 0.2 eV at most. The lab check above isn't of these energies.", "sort": "in place of W", "distance_from_the_boundary's_plane_A": 0.0, "segregation_energy_eV": {"r²SCAN": -0.23, "PBEsol": -0.21, "RPBE": -0.2}}, "by_coverage": [{"guests_per_nm2": 1.11, "guests'_spacing_along_their_rows_and_between_those_A": [7.1, 12.7], "doubts": ["Some of these results are doubtful; see the notes after them."], "results": {"r²SCAN": {"specific_resistance_fOhm_m2": 1.42, "conductance_per_fOhm_m2": 0.3857, "perfect_crystal's_ballistic_conductance_per_fOhm_m2": 0.852, "percent_of_channels_reflected": 54.7, "program's_estimate_of_the_k_sum's_error_in_the_conductance_percent": 0.8}, "PBEsol": {"specific_resistance_fOhm_m2": 1.33, "conductance_per_fOhm_m2": 0.4164, "perfect_crystal's_ballistic_conductance_per_fOhm_m2": 0.935, "percent_of_channels_reflected": 55.5, "program's_estimate_of_the_k_sum's_error_in_the_conductance_percent": 0.8}, "LAK": {"specific_resistance_fOhm_m2": 1.62, "conductance_per_fOhm_m2": 0.3379, "perfect_crystal's_ballistic_conductance_per_fOhm_m2": 0.746, "percent_of_channels_reflected": 54.7, "program's_estimate_of_the_k_sum's_error_in_the_conductance_percent": 0.7}, "PBEsol+SOC": {"specific_resistance_fOhm_m2": 1.59, "conductance_per_fOhm_m2": 0.35, "perfect_crystal's_ballistic_conductance_per_fOhm_m2": 0.791, "percent_of_channels_reflected": 55.8, "program's_estimate_of_the_k_sum's_error_in_the_conductance_percent": 1.0}}, "clean_boundary's_specific_resistance_fOhm_m2": {"r²SCAN": 1.42, "PBEsol": 1.33, "LAK": 1.59, "PBEsol+SOC": 1.59}, "added_resistance_fOhm_m2": {"r²SCAN": 0.0, "PBEsol": 0.0, "LAK": 0.03, "PBEsol+SOC": 0.0}, "added_as_percent_of_the_clean": {"r²SCAN": 0, "PBEsol": 0, "LAK": 2, "PBEsol+SOC": 0}, "agreement": "The change is within our margin of 3% in every method.", "in_r²SCAN": {"guest's_neighbours_within_1.25_times_its_shortest_bonds_A": {"W": [2.5, 2.5, 2.6, 2.6, 2.86, 2.86, 2.87, 2.87]}, "widening_over_the_clean_boundary_A": 0.0, "grains'_slide_from_the_start_A": 0.01, "largest_change_in_a_distance_under_3.5_A_from_the_start_A": 0.02, "guest's_Bader_charge_e": 0.07}, "notes_on_the_results": {"doubts": ["In r²SCAN and PBEsol and LAK and PBEsol+SOC this cell or the clean one lacks the second, refined self-consistent run, so their difference is less sure.", "In the transmission's longer slab r²SCAN leaves a force of 0.14 eV/Å on a relaxed atom."]}}], "the_boundary": {"about": "In r²SCAN, for the clean boundary in the periodic bicrystal. A bond joins atoms within 3.83 Å. An atom is disturbed if its neighbours lie, as a root mean square, over a tenth of the shortest bond from their places in either grain.", "lattice_constants_A": [3.169, 3.169, 3.169], "energy_J_m2": 2.856, "excess_volume_A3_per_A2": 0.3, "repeat's_area_A2": 89.8, "the_boundary's_plane_is": "no mirror or glide plane", "disturbed_atoms_per_nm2": 36.7, "net_bonds_missing_per_nm2": 4.5, "shortest_distances_A": {"bicrystal": {"W–W": 2.52}, "bulk": {"W–W": 2.74}}}, "structure_at_1.11_guests_per_nm2": {"guest's_place_among_the_atoms_between_counted_from_0": 54, "repeat_in_the_plane_A": [[12.676, 0.0, 0.0], [0.0, 7.0861, 0.0]], "lower_crystal": {"fills_the_heights_below_A": 3.428, "vectors_A": [[3.169, 0.0, 0.0], [0.0, 7.0861, 0.0], [-1.5845, 2.1258, 0.7086]], "atoms_A": [["W", 2.399, 7.086, 6.616]]}, "atoms_between_A": [["W", 8.741, 5.671, 3.776], ["W", 11.907, 5.671, 3.781], ["W", 2.395, 5.671, 3.778], ["W", 5.567, 5.671, 3.773], ["W", 7.154, 0.71, 4.489], ["W", 10.326, 0.711, 4.495], ["W", 0.812, 0.71, 4.497], ["W", 3.979, 0.71, 4.491], ["W", 5.566, 2.831, 5.19], ["W", 8.742, 2.83, 5.196], ["W", 11.908, 2.831, 5.206], ["W", 2.394, 2.83, 5.202], ["W", 3.977, 4.961, 5.903], ["W", 7.154, 4.963, 5.899], ["W", 10.326, 4.961, 5.908], ["W", 0.812, 4.96, 5.911], ["W", 5.563, 0.005, 6.603], ["W", 8.746, 0.005, 6.613], ["W", 2.388, 0.001, 6.624], ["W", 11.91, -0.001, 6.637], ["W", 7.154, 2.119, 7.325], ["W", 3.978, 2.119, 7.335], ["W", 10.326, 2.12, 7.342], ["W", 0.811, 2.119, 7.349], ["W", 5.566, 4.246, 7.985], ["W", 8.74, 4.247, 7.999], ["W", 2.396, 4.246, 8.02], ["W", 11.908, 4.244, 8.036], ["W", 7.154, 6.394, 8.715], ["W", 3.973, 6.391, 8.728], ["W", 10.333, 6.389, 8.749], ["W", 0.811, 6.383, 8.767], ["W", 5.565, 1.413, 9.453], ["W", 8.739, 1.408, 9.468], ["W", 2.394, 1.398, 9.486], ["W", 11.908, 1.389, 9.515], ["W", 7.138, 3.557, 10.102], ["W", 3.998, 3.546, 10.114], ["W", 10.305, 3.546, 10.125], ["W", 0.819, 3.542, 10.134], ["W", 5.566, 5.709, 10.717], ["W", 8.727, 5.694, 10.753], ["W", 2.449, 5.678, 10.835], ["W", 11.906, 5.648, 10.929], ["W", 7.168, 0.725, 11.689], ["W", 3.955, 0.7, 11.722], ["W", 10.347, 0.674, 11.759], ["W", 0.79, 0.624, 11.8], ["W", 5.561, 2.877, 12.172], ["W", 8.697, 2.918, 12.175], ["W", 2.407, 2.914, 12.179], ["W", 11.874, 2.947, 12.193], ["W", 7.017, 5.322, 12.913], ["W", 4.428, 5.343, 13.092], ["Mo", 9.497, 5.459, 13.23], ["W", 1.89, 5.342, 13.37], ["W", 11.977, 5.322, 13.549], ["W", 7.118, 2.947, 14.268], ["W", 3.909, 2.914, 14.283], ["W", 10.295, 2.917, 14.287], ["W", 0.756, 2.876, 14.29], ["W", 5.527, 0.624, 14.661], ["W", 8.645, 0.673, 14.702], ["W", 2.362, 0.7, 14.74], ["W", 11.824, 0.724, 14.772], ["W", 7.086, 5.647, 15.533], ["W", 3.868, 5.677, 15.627], ["W", 10.265, 5.693, 15.708], ["W", 0.75, 5.708, 15.744], ["W", 5.497, 3.541, 16.327], ["W", 8.687, 3.544, 16.337], ["W", 2.319, 3.546, 16.348], ["W", 11.855, 3.556, 16.36], ["W", 7.084, 1.388, 16.946], ["W", 3.922, 1.398, 16.975], ["W", 10.253, 1.407, 16.993], ["W", 0.752, 1.412, 17.008], ["W", 5.505, 6.382, 17.694], ["W", 8.659, 6.388, 17.713], ["W", 2.343, 6.39, 17.734], ["W", 11.838, 6.393, 17.746], ["W", 7.084, 4.243, 18.425], ["W", 3.92, 4.245, 18.442], ["W", 10.252, 4.246, 18.463], ["W", 0.75, 4.245, 18.477], ["W", 5.505, 2.118, 19.112], ["W", 8.666, 2.119, 19.119], ["W", 2.338, 2.118, 19.127], ["W", 11.839, 2.118, 19.136], ["W", 7.082, -0.001, 19.824], ["W", 3.928, 0.001, 19.837], ["W", 10.246, 0.004, 19.849], ["W", 0.753, 0.005, 19.858], ["W", 11.838, 4.962, 20.562], ["W", 8.666, 4.961, 20.554], ["W", 5.504, 4.959, 20.551], ["W", 2.339, 4.96, 20.558], ["W", 0.75, 2.83, 21.271], ["W", 10.251, 2.829, 21.266], ["W", 7.084, 2.83, 21.255], ["W", 3.922, 2.829, 21.259], ["W", 2.337, 0.709, 21.971], ["W", 11.838, 0.709, 21.973], ["W", 8.666, 0.71, 21.967], ["W", 5.504, 0.71, 21.964], ["W", 3.921, 5.67, 22.683], ["W", 0.75, 5.67, 22.688], ["W", 10.251, 5.67, 22.685], ["W", 7.085, 5.67, 22.68]], "upper_crystal": {"fills_the_heights_above_A": 23.034, "vectors_A": [[-3.169, 0.0, 0.0], [0.0, -7.0861, 0.0], [1.5845, -2.1258, 0.7086]], "atoms_A": [["W", 10.255, -0.001, 19.845]]}}, "run_times": ["r²SCAN relaxation between two leads, in our DFT code (189 atoms): 26 s on one H200.", "r²SCAN relaxation of a bicrystal and its third vector, in our DFT code, 2 runs (146 atoms): 124 to 195 s each on 32 vCPUs (AMD EPYC, Intel Xeon).", "r²SCAN relaxation between two leads, in our DFT code (189 atoms): 310 s on 32 vCPUs (AMD EPYC).", "r²SCAN transmission in our DFT code, 2 runs (277 atoms): 7,862 to 30,149 s each on 32 vCPUs (AMD EPYC, Intel Xeon).", "PBEsol transmission in our DFT code, 2 runs (277 atoms): 10,250 to 14,889 s each on 32 vCPUs (AMD EPYC, Intel Xeon).", "LAK transmission in our DFT code, in which at least one calculation stopped for want of memory (277 atoms): 729 s on 32 vCPUs (AMD EPYC).", "LAK transmission in our DFT code, 2 runs (277 atoms): 870 to 899 s each on one H100.", "PBEsol+SOC transmission in our DFT code, 2 runs (277 atoms): 3,503 to 4,552 s each on one H100."]}